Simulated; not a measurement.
{"formula": "La2Rh3IrAs4", "space_group": "P-4m2", "property": "magnetic ground state among collinear orders", "method": {"name": "r²SCAN", "program": "dft", "known_error": "On metals with no moment on V to Ni or in an f shell in our tests, it told rightly whether a magnet has a net moment or is an antiferromagnet in 4 of 7, gave moments to 7 of 18 that have no magnetic order, and made weak magnets' moments several times too large. Its competing phases and elements may have used any of our builds. Put on one zero, their energies agreed within 0.13 meV per atom in nine of ten, but about one magnetic run in fifty ended in another state."}, "notes": ["The moments are spins alone, and a site's is that within a sphere whose radius is about 0.4 of its atom's shortest bond.", "A label such as Rh1 counts that element's sites, in the structure's order.", "The values with spin–orbit coupling rest on a further run, with no atom moved and the spins started along c. All the others leave it out.", "The polarisation is averaged over about 0.1 eV."], "caution": "Some of these results are doubtful; see the notes after them.", "structure": {"cell": {"a": 4.33, "c": 9.918}, "sites": [["La", "2g", 0, 0.5, 0.2554], ["Rh", "1a", 0, 0, 0], ["Rh", "2g", 0, 0.5, 0.6163], ["Ir", "1b", 0.5, 0.5, 0], ["As", "1c", 0.5, 0.5, 0.5], ["As", "1d", 0, 0, 0.5], ["As", "2g", 0, 0.5, 0.8646]], "relaxed_in": "r²SCAN", "starting_structure": "a calculated one from the Alexandria database"}, "values": {"magnetic_order": "ferromagnetic", "kind_of_order_is_decided_in_this_method": false, "net_moment_μB_per_formula_unit": 0.47, "magnetisation_T": 0.029, "site_moments_μB": {"Rh1": 0.27, "Ir": 0.17}, "spin_polarisation_at_fermi_level_percent": 18, "with_spin_orbit": {"sizes_of_spin_moments_μB": {"Rh": {"from": 0.0, "to": 0.22}, "Ir": 0.14}, "net_spin_moment_μB_per_formula_unit": 0.37}, "without_it_on_the_same_k_points": {"sizes_of_spin_moments_μB": {"Rh": {"from": 0.01, "to": 0.25}, "Ir": 0.16}, "net_spin_moment_μB_per_formula_unit": 0.41}, "list_of_orders": [{"order": "parallel spins", "energy_meV_per_magnetic_atom": 0}, {"order": "spins opposed in none of the Rh1–Rh1 pairs at 4.33 Å and all at 9.92 Å", "energy_meV_per_magnetic_atom": 0.3}, {"order": "spins opposed in all of the Rh1–Rh1 pairs at 4.33 Å and none at 9.92 Å (no moment on Ir)", "energy_meV_per_magnetic_atom": 1.7}, {"order": "spins opposed in all of the Rh1–Rh1 pairs at 4.33 Å and all at 9.92 Å (no moment on Ir)", "energy_meV_per_magnetic_atom": 2.7}]}, "ground_state": {"method": "r²SCAN", "program": "dft", "energy_above_hull_meV_per_atom": 18}, "notes_on_the_results": {"notes": ["By their coarse meshes of k-points, the list's energies can be several meV off.", "The magnetic order is undecided, since the lowest states are too close to rank with confidence. One of them has opposed spins and no net moment, and the values are for another. DFT often gives a metal weak moments that the real one lacks, so this one's may not be real.", "This is the lowest state found from 11 collinear starts. The list's distances and energies, per magnetic atom, are from rougher runs with fewer k-points, on the structure relaxed from parallel spins. With the full k-points, and relaxed only where that promised a gain, the best other state lies 0.3 meV per magnetic atom higher. The list leaves out the state without moments, which lies at +8.5. The atoms that count as magnetic here are 1/3 of the Rh and all of the Ir."]}}